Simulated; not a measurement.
{"formula": "Mg2HF3", "space_group": "Amm2", "property": "electric field gradients and quadrupole couplings", "method": {"name": "r²SCAN", "program": "dft", "known_error": "In our tests on 74 crystals, 83 quadrupole couplings of various elements lay typically 10% from the measured ones, and within 25% four times in five, though small ones can be far off."}, "notes": ["The gradients are for atoms at rest. Vzz is the tensor's principal value of largest size. A coupling is the size of eQVzz/h, for the isotope's tabulated quadrupole moment Q (Stone, IAEA, INDC(NDS)-0833, 2021). A site's number counts its element's sites in the structure's order.", "Our tests had no ²H.", "The remaining notes are on the crystal's structure and ground state.", "The gap of a halide in r²SCAN is typically 25 to 35% too narrow, by our tests."], "caution": "Some of these results are doubtful; see the notes after them.", "structure": {"cell": {"a": 3.039, "b": 6.556, "c": 6.443}, "sites": [["Mg", "2a", 0, 0, 0], ["Mg", "2b", 0.5, 0, 0.4922], ["H", "2a", 0, 0, 0.3], ["F", "2a", 0, 0, 0.6924], ["F", "4e", 0.5, 0.1971, 0.9972]], "relaxed_in": "r²SCAN", "starting_structure": "a calculated one from the Open Quantum Materials Database"}, "values": {"sites": {"Mg1": {"Vzz_1e21_V_per_m2": 0.57, "asymmetry": 0.9, "Vzz_axis": "along b", "isotope": "25Mg", "quadrupole_coupling_size_MHz": 2.74, "highest_NQR_line_MHz": 0.737}, "Mg2": {"Vzz_1e21_V_per_m2": 0.78, "asymmetry": 0.11, "Vzz_axis": "along c", "isotope": "25Mg", "quadrupole_coupling_size_MHz": 3.73, "highest_NQR_line_MHz": 1.12}, "H": {"Vzz_1e21_V_per_m2": -0.53, "asymmetry": 0.69, "isotope": "2H", "quadrupole_coupling_size_MHz": 0.037, "highest_NQR_line_MHz": 0.034}, "F1": {"Vzz_1e21_V_per_m2": -4.78, "asymmetry": 0.39}, "F2": {"Vzz_1e21_V_per_m2": -4.59, "asymmetry": 0.36}}}, "ground_state": {"method": "r²SCAN", "program": "dft", "energy_above_hull_meV_per_atom": 14, "magnetic_order": "none"}, "notes_on_the_results": {"notes": ["Where the asymmetry is near 1, Vzz's sign and axis say little."]}, "run_times": {"this_property": ["r²SCAN single point with electric field gradients (6 atoms, 576 k-points): 7 s on 4 vCPUs (Intel Xeon)."]}}